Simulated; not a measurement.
{"series": "Guests put into the same voids of amorphous TiN, in which only the guest changes", "guest": "Ir", "host": "amorphous TiN", "what": "One extra Ir atom, put in turn into each cell's roomiest void and the roomiest that lies 4.5 Å or more from that, and the lowest way that was found out of the place in which it comes to rest. That can be the site of a host atom, which it has pushed away. These are single hops, often uphill or with neighbours moving too, and not a path across the film.", "method": "Plane-wave PAW DFT in our DFT code, in neutral cells at the host's own lattice, with a Gaussian smearing of 0.1 eV and no vibrational terms. r²SCAN relaxed the atoms to about 0.025 eV/Å, and ran climbing-image elastic bands to 0.06, at the one k-point (¼, ¼, ¼) and without the program's default test that a top has only one unstable direction. Its energies are single points with a search for lower electronic states, on a shifted 2×2×2 mesh, with a smooth cutoff centred on 570 eV, and are extrapolated to no smearing. PBEsol and RPBE have the same structures, scaled to the host's volume in that functional, with no relaxation or search of their own, so a very low barrier can come out negative. They start from r²SCAN's state, or for a foreign guest from V to Ni afresh, with a moment on it.", "search": "The learned potential PET-MAD-S 1.6 let the guest fall, up to six times, to any lower state that it found within 2 Å or behind a barrier under 0.3 eV. It then pulled it in up to 16 directions until it rested in a well 2 Å or more away, and relaxed up to six of those paths. r²SCAN ran up to four of the lowest. From r²SCAN's start, another learned potential then made bands to up to 32 points around the guest, and r²SCAN ran up to three of the lowest. Where r²SCAN met a lower start, both searches proposed again from there, for up to six rounds in all. r²SCAN's lowest band from the last start that moves the guest 1.8 Å or more is given, with any that ends in a well preferred. In 2 of the voids a like guest's result pointed to a much lower path or site, so its path, or its whole structure with this guest in its place, was tried too, with more rounds from any lower start. ", "definitions": "The solution energy is the cell's with the guest, less the host's and that of an atom of the guest's element. Where the host relaxed to a lower state once the guest was taken out, that state is the reference (host_settled_by_eV). The barrier is the path's top over its start, and the top over the element is the sum of those two. Any settling of the glass along the path counts in its top and end. An element's reference is its crystal, relaxed in each functional: face-centred cubic Ir. A rate is (kT/h) exp(−barrier/kT), with that prefactor assumed, for a guest that is already at the start. It ignores the hop back, and so is no rate of diffusion. Neighbours lie within 0.45 Å of the sum of the two covalent radii. Charges and volumes are Bader's, and are null where the program warned of unstable basins at or beside the guest, and for Be, whose charges proved erratic. Moments are Hirshfeld's, and in a host that is otherwise no magnet a small one on the cell alone may be an artefact. atoms_near lists those within 3.6 Å of the guest, by their x, y and z from it in Å. band is at the one k-point, and gives each image's distance of the guest from its start in Å, and its energy in eV. Of the other bands, an unfinished one was usually stopped as too high, so its top is no saddle, and one to no well ends under 0.05 eV below its top. band's_warnings are the program's own codes. estimated_change_at_a_relaxed_volume_eV comes from the pressures and the bulk modulus, and isn't included in any value.", "lab_check": "This missed its check. It rests on three loose measurements of Cu's activation energy, with a mark of 25% on average. The last probably includes the energy of solution, and our mean top over the element is 58% under it. We found no value that we could use for amorphous Ta–N, Ta–Si–N, Ti–Si–N, W–N or a carbide. In 32 scored cases in metallic glasses the same barrier was on average 53% off, and too low in all. So these single hops' barriers and rates shouldn't be taken for those of long-range diffusion. No solution energy was checked.", "known_errors": "Sites differ, so in nitrides and carbides a case's mean solution energy has a standard error of about 0.24 eV (34% of its typical size), and its mean barrier one of 0.23 eV (18%). In other hosts those are 0.16 eV (26%) and 0.18 eV (16%). A missed path leaves a barrier too high, and a missed site leaves a solution energy too high and usually its barrier too low. A settling of the glass that no run exposed counts as binding, and leaves a solution energy too low. The later rounds of the search lowered the first round's top by over 0.1 eV in 161 of 791 voids. In 5% of hops the motion across the top is chiefly the host's, so the barrier of the guest's own step may differ. In 15 cases, a search twice as hard from another seed moved 90 solution energies by a mean of 0.24 eV (31% of their mean size): 22 down and 14 up by over 0.1 eV, and at worst by 2.0. It moved 88 barriers by a mean of 0.29 eV (22% of their mean size): 22 down and 24 up by over 0.1 eV, and at worst by 2.5. It moved those 15 cases' mean barriers by a mean of 0.16 eV (12% of their mean size). Going from the one k-point to the mesh moved 1309 barriers of voids and vacancies by a mean of 0.05 eV (5% of their mean size), and a 3×3×3 mesh then moved 16 voids' barriers by a mean of 0.02 eV (1% of their mean size). VASP's r²SCAN, on the same structures, differed from 23 barriers by a mean of 0.005 eV (0.5% of their mean size). The test of a top's order left 13 voids' barriers unchanged, 12 of them in metallic glasses. Three more, in trial cells of nitrides, gave no comparison, as the repeat found a lower start. No larger cell was tried.", "the_host": {"cells": "2 periodic cells with no surface, chosen from four or five for a low energy and no strong Bragg peak, though so small a cell can be partly ordered or demixed. Learned potentials quenched them from the melt (PET-MAD-S 1.6 at about 700 and 2000 K/ps), with springs to keep hot anions from pairing. The learned PET-MAD-S 1.6 annealed each briefly and kept whichever of 340 or more local disturbances, swaps of unlike atoms among them, lowered it, and r²SCAN relaxed it to about zero stress. Such a glass can still settle further, and a deposited film can be more porous, less pure or crystalline.", "atoms_in_a_cell": {"N": 60, "Ti": 60}, "in_r²SCAN_without_spin": {"density_g_cm3": 4.77, "one_cell's_rough_bulk_modulus_GPa": 200, "states_at_the_Fermi_level_per_eV_and_atom": 0.4, "mean_Bader_charges_e": {"N": -1.73, "Ti": 1.73}}}, "over_the_voids": {"solution_energy_eV": {"count": 4, "mean": {"PBEsol": 0.78, "RPBE": 1.04}, "r²SCAN's_range": [0.21, 2.25], "r²SCAN's_standard_error": 0.47, "methods'_agreement_beyond_0.05_eV": {"on_each_member's_sign": {"agree": 4, "disagree": 0}, "on_each_pair's_order": {"agree": 5, "disagree": 1}}}, "barrier_eV": {"count": 4, "mean": {"r²SCAN": 2.01, "PBEsol": 2.05, "RPBE": 1.9}, "r²SCAN's_range": [1.61, 2.6], "r²SCAN's_standard_error": 0.23, "methods'_agreement_beyond_0.05_eV": {"on_each_member's_sign": {"agree": 4, "disagree": 0}, "on_each_pair's_order": {"agree": 5, "disagree": 0, "too_close_to_tell": 1}}}, "top_over_the_element_eV": {"count": 4, "mean": {"r²SCAN": 2.93, "PBEsol": 2.83, "RPBE": 2.94}, "r²SCAN's_range": [3.86], "r²SCAN's_standard_error": 0.32, "methods'_agreement_beyond_0.05_eV": {"on_each_member's_sign": {"agree": 4, "disagree": 0}, "on_each_pair's_order": {"agree": 6, "disagree": 0}}}}, "voids": [{"cell": 1, "solution_energy_eV": {"PBEsol": 0.11, "RPBE": 0.43}, "barrier_eV": {"PBEsol": 2.19, "RPBE": 2.01}, "top_over_the_element_eV": {"PBEsol": 2.29, "RPBE": 2.44}, "end_over_start_eV": {"PBEsol": 1.91, "RPBE": 1.59}, "log10_of_the_hop's_rate_per_s": {"100 °C": {"r²SCAN": -16.4, "PBEsol": -16.6, "RPBE": -14.2, "spread": 2.4}, "400 °C": {"r²SCAN": -3.1, "PBEsol": -3.2, "RPBE": -1.9, "spread": 1.3}}, "in_r²SCAN": {"start's_distance_from_the_void_Å": 0.4, "at_the_start": {"neighbours": {"N": {"count": 3, "shortest_Å": 2.07, "mean_Å": 2.08}, "Ti": {"count": 9, "shortest_Å": 2.5, "mean_Å": 2.8}}, "charge_e": -0.56, "volume_Å³": 19.5, "moment_μB": 0.0}, "host_atoms_displaced_over_1_Å_at_the_start": {}, "rise_in_the_cell's_pressure_on_insertion_GPa": 1.49, "estimated_change_at_a_relaxed_volume_eV": {"solution_energy": -0.04, "barrier": -0.06}, "at_the_top": {"neighbours": {"N": {"count": 2, "shortest_Å": 2.02, "mean_Å": 2.1}, "Ti": {"count": 9, "shortest_Å": 2.37, "mean_Å": 2.92}}, "charge_e": -0.69, "volume_Å³": 21.8, "moment_μB": 0.0, "atoms_near": "N 1.93 -0.30 -0.52; N -1.32 -0.12 1.74; Ti -1.00 1.92 0.97; Ti -1.48 -2.01 0.19; N -0.23 -2.05 -1.72; N 0.18 -2.37 1.36; Ti 2.01 1.85 -0.32; Ti 1.50 -2.36 -0.28; Ti 1.28 -0.50 -2.56; Ti -1.30 -0.45 -2.62; N 0.22 3.09 -0.12; N 1.18 1.47 -2.57; Ti -3.10 0.15 0.82; Ti -0.52 2.55 -2.06; Ti 3.15 -0.69 1.21"}, "moving_most_across_the_top": "the guest", "at_the_end": {"neighbours": {"N": {"count": 2, "shortest_Å": 2.12, "mean_Å": 2.28}, "Ti": {"count": 8, "shortest_Å": 2.45, "mean_Å": 2.73}}, "charge_e": -1.09, "volume_Å³": 22.2, "moment_μB": 0.0}, "jump_Å": 1.81, "neighbours_left_behind": 7, "other_atoms_that_moved_over_1_Å": ["N 2.1"], "band": [[0.0, 0.0], [0.1, 0.3], [0.8, 1.83], [1.3, 1.95], [0.3, 0.79], [0.0, 0.05], [0.1, 0.27], [0.2, 0.85], [0.4, 1.05], [1.4, 2.18], [1.8, 1.64]], "other_bands'_tops_eV": ["2.69", "2.88 (unfinished)", "3.14 (unfinished)", "3.19 (unfinished)", "3.30 (unfinished)", "5.35 (unfinished)"], "moved_with_spin": false, "rise_in_the_cell's_pressure_from_start_to_top_GPa": 0.79}}, {"cell": 1, "solution_energy_eV": {"r²SCAN": 2.25, "PBEsol": 2.08}, "barrier_eV": {"r²SCAN": 1.61, "PBEsol": 1.82}, "top_over_the_element_eV": {"r²SCAN": 3.86, "PBEsol": 3.9, "RPBE": 3.8}, "end_over_start_eV": {"r²SCAN": 0.81, "PBEsol": 0.96, "RPBE": 0.8}, "log10_of_the_hop's_rate_per_s": {"100 °C": {"r²SCAN": -8.9, "PBEsol": -11.7, "RPBE": -9.2, "spread": 2.8}, "400 °C": {"r²SCAN": 1.1, "PBEsol": -0.5, "RPBE": 0.9, "spread": 1.6}}, "in_r²SCAN": {"start's_distance_from_the_void_Å": 0.6, "at_the_start": {"neighbours": {"N": {"count": 2, "shortest_Å": 1.99, "mean_Å": 2.01}, "Ti": {"count": 8, "shortest_Å": 2.37, "mean_Å": 2.75}}, "charge_e": -0.5, "volume_Å³": 18.1, "moment_μB": 0.0}, "host_atoms_displaced_over_1_Å_at_the_start": {}, "rise_in_the_cell's_pressure_on_insertion_GPa": 2.43, "estimated_change_at_a_relaxed_volume_eV": {"solution_energy": -0.12, "barrier": 0.01}, "at_the_top": {"neighbours": {"N": {"count": 2, "shortest_Å": 2.05, "mean_Å": 2.1}, "Ti": {"count": 7, "shortest_Å": 2.34, "mean_Å": 2.7}}, "charge_e": -0.73, "volume_Å³": 20.7, "moment_μB": 0.0}, "moving_most_across_the_top": "Ti, 2.3 Å from the guest", "at_the_end": {"neighbours": {"N": {"count": 4, "shortest_Å": 2.01, "mean_Å": 2.22}, "Ti": {"count": 8, "shortest_Å": 2.38, "mean_Å": 2.69}}, "charge_e": -0.45, "volume_Å³": 17.5, "moment_μB": 0.0}, "jump_Å": 3.32, "neighbours_left_behind": 6, "other_atoms_that_moved_over_1_Å": [], "band": [[0.0, 0.0], [0.1, 0.58], [0.5, 1.07], [1.2, 1.34], [1.6, 1.48], [2.0, 1.44], [2.3, 1.62], [2.4, 1.23], [2.9, 1.27], [3.3, 0.95], [3.3, 0.75]], "other_bands'_tops_eV": ["1.67", "1.68", "1.69", "1.96 (unfinished)", "2.21 (unfinished)"], "moved_with_spin": false, "rise_in_the_cell's_pressure_from_start_to_top_GPa": -0.05}}, {"cell": 2, "doubts": ["Some of these results are doubtful; see the notes after them."], "solution_energy_eV": {"r²SCAN": 0.21, "PBEsol": 0.12, "RPBE": 0.52}, "barrier_eV": {"r²SCAN": 2.6, "PBEsol": 2.67, "RPBE": 2.31}, "top_over_the_element_eV": {"r²SCAN": 2.81, "PBEsol": 2.79, "RPBE": 2.83}, "end_over_start_eV": {"r²SCAN": 0.69, "PBEsol": 1.02, "RPBE": 0.53}, "log10_of_the_hop's_rate_per_s": {"100 °C": {"r²SCAN": -22.2, "PBEsol": -23.2, "RPBE": -18.4, "spread": 4.8}, "400 °C": {"r²SCAN": -6.3, "PBEsol": -6.8, "RPBE": -4.2, "spread": 2.6}}, "host_settled_by_eV": {"r²SCAN": 0.33}, "in_r²SCAN": {"start's_distance_from_the_void_Å": 0.6, "at_the_start": {"neighbours": {"N": {"count": 2, "shortest_Å": 2.0, "mean_Å": 2.01}, "Ti": {"count": 10, "shortest_Å": 2.57, "mean_Å": 3.0}}, "charge_e": -0.72, "volume_Å³": 22.1, "moment_μB": 0.0, "cell's_moment_μB": 0.2, "atoms_near": "N 1.46 -0.57 -1.23; N -0.42 1.86 0.68; Ti 2.51 0.44 0.34; Ti -1.16 -2.07 1.24; Ti 0.67 2.50 -0.82; Ti -2.11 1.63 -0.82; Ti 1.80 -2.22 -0.08; Ti -1.49 1.21 2.29; N -2.26 -2.06 -0.32; Ti 1.37 -1.02 2.65; N -0.77 2.40 -2.12; N 0.70 -2.76 1.68; N -2.22 -0.82 2.34; N -1.05 -1.49 -2.83; Ti -1.00 0.55 -3.20; Ti -3.31 -0.47 0.69; Ti 0.83 -2.07 -2.58; N 2.52 0.76 2.34; N 2.54 2.49 0.06; N -3.10 1.45 1.03"}, "host_atoms_displaced_over_1_Å_at_the_start": {}, "rise_in_the_cell's_pressure_on_insertion_GPa": 0.29, "estimated_change_at_a_relaxed_volume_eV": {"solution_energy": -0.01, "barrier": -0.17}, "at_the_top": {"neighbours": {"N": {"count": 3, "shortest_Å": 2.07, "mean_Å": 2.21}, "Ti": {"count": 8, "shortest_Å": 2.41, "mean_Å": 2.79}}, "charge_e": -0.55, "volume_Å³": 21.1, "moment_μB": 0.0, "atoms_near": "N 0.35 -1.55 1.34; N -0.70 0.62 -1.91; Ti 1.95 -1.41 -0.05; N -1.90 1.40 0.61; Ti -2.21 -0.58 -0.92; Ti -0.38 1.50 1.94; Ti 1.24 1.76 -1.77; Ti 0.38 -0.72 -2.85; N 0.98 -2.26 -1.75; Ti -1.60 2.32 -1.13; Ti 1.48 -0.53 2.63; Ti -0.25 -3.07 -0.20; N 1.62 1.51 2.38; N -2.13 -2.56 -0.44; N 3.08 1.44 -0.49; N 3.13 -0.63 1.49"}, "moving_most_across_the_top": "N, 3.4 Å from the guest", "at_the_end": {"neighbours": {"N": {"count": 1, "shortest_Å": 2.3, "mean_Å": 2.3}, "Ti": {"count": 8, "shortest_Å": 2.38, "mean_Å": 2.76}}, "charge_e": -1.24, "volume_Å³": 23.5, "moment_μB": 0.0}, "jump_Å": 4.0, "neighbours_left_behind": 10, "other_atoms_that_moved_over_1_Å": ["N 2.4"], "band": [[0.0, 0.0], [0.4, 0.78], [1.1, 0.93], [1.4, 1.19], [2.3, 2.3], [2.7, 2.46], [2.8, 2.7], [2.9, 1.68], [3.3, 1.56], [3.7, 1.55], [4.0, 0.76]], "other_bands'_tops_eV": ["2.31 (to no well)", "3.17 (unfinished)", "3.40 (unfinished)"], "proposed_paths_that_gave_no_band": 1, "moved_with_spin": false, "rise_in_the_cell's_pressure_from_start_to_top_GPa": 1.86}, "notes_on_the_results": {"doubts": ["The motion across the top is chiefly that of other atoms, so the barrier of the hopping atom's own step may differ.", "The host settled by 0.3 eV around this guest, so its cell is no longer quite the one that other guests met."]}}, {"cell": 2, "solution_energy_eV": {"r²SCAN": 0.96, "PBEsol": 0.82, "RPBE": 1.04}, "barrier_eV": {"r²SCAN": 1.66, "PBEsol": 1.54, "RPBE": 1.63}, "top_over_the_element_eV": {"r²SCAN": 2.62, "PBEsol": 2.35, "RPBE": 2.67}, "end_over_start_eV": {"r²SCAN": 0.5, "PBEsol": 0.66, "RPBE": 0.41}, "log10_of_the_hop's_rate_per_s": {"100 °C": {"r²SCAN": -9.5, "PBEsol": -7.9, "RPBE": -9.1, "spread": 1.6}, "400 °C": {"r²SCAN": 0.8, "PBEsol": 1.6, "RPBE": 0.9, "spread": 0.8}}, "host_settled_by_eV": {"r²SCAN": 0.22}, "in_r²SCAN": {"start's_distance_from_the_void_Å": 0.5, "at_the_start": {"neighbours": {"N": {"count": 3, "shortest_Å": 2.02, "mean_Å": 2.19}, "Ti": {"count": 8, "shortest_Å": 2.49, "mean_Å": 2.67}}, "charge_e": -0.83, "volume_Å³": 19.1, "moment_μB": 0.0}, "host_atoms_displaced_over_1_Å_at_the_start": {"N": 3, "Ti": 4}, "rise_in_the_cell's_pressure_on_insertion_GPa": 1.54, "estimated_change_at_a_relaxed_volume_eV": {"solution_energy": -0.07, "barrier": 0.03}, "at_the_top": {"neighbours": {"N": {"count": 3, "shortest_Å": 1.95, "mean_Å": 2.14}, "Ti": {"count": 8, "shortest_Å": 2.42, "mean_Å": 2.83}}, "charge_e": -0.54, "volume_Å³": 19.1, "moment_μB": 0.0}, "moving_most_across_the_top": "N, 2.3 Å from the guest", "at_the_end": {"neighbours": {"N": {"count": 2, "shortest_Å": 1.99, "mean_Å": 2.01}, "Ti": {"count": 8, "shortest_Å": 2.33, "mean_Å": 2.73}}, "charge_e": -0.7, "volume_Å³": 20.7, "moment_μB": 0.0}, "jump_Å": 2.74, "neighbours_left_behind": 7, "other_atoms_that_moved_over_1_Å": [], "band": [[0.0, 0.0], [0.7, 0.93], [1.2, 1.59], [1.2, 1.11], [1.2, 0.95], [1.6, 1.35], [2.4, 0.81], [2.5, 0.64], [2.6, 0.95], [2.8, 0.78], [2.7, 0.55]], "other_bands'_tops_eV": ["2.07", "1.73 (unfinished)", "2.16 (unfinished)", "2.19 (unfinished)", "2.48 (unfinished)", "2.50 (unfinished)"], "moved_with_spin": false, "rise_in_the_cell's_pressure_from_start_to_top_GPa": -0.39}}], "run_times": ["a search for paths on the learned potential PET-MAD-S 1.6 (121 atoms): 2,369 s on 16 vCPUs (AMD EPYC).", "r²SCAN relaxations and elastic bands in our DFT code, for a guest in a void, 12 runs (121 atoms): 44 to 210 s each on one H200.", "searches for saddles and their ends with a learned potential, and not DFT, 7 runs (121 atoms): 80 to 244 s each on one shared H100.", "r²SCAN relaxations and elastic bands in our DFT code, for a guest in a void, 5 runs (121 atoms): 29 to 75 s each on one H100.", "searches for lower electronic states, and single points in r²SCAN, PBEsol and RPBE, in our DFT code, 3 runs (120 to 121 atoms): 44 to 147 s each on one H100.", "searches for lower electronic states, and single points in r²SCAN, PBEsol and RPBE, in our DFT code, 5 runs (120 to 121 atoms): 34 to 98 s each on one H200.", "a search for paths on the learned potential PET-MAD-S 1.6, 3 runs (121 atoms): 3,196 to 4,794 s each on 4 vCPUs (AMD EPYC, AMD EPYC 9755).", "r²SCAN relaxation of an element's crystal in our DFT code (1 atoms): 9 s on 8 vCPUs (AMD EPYC).", "PBEsol relaxation of an element's crystal in our DFT code (1 atoms): 7 s on 8 vCPUs (AMD EPYC).", "RPBE relaxation of an element's crystal in our DFT code (1 atoms): 7 s on 8 vCPUs (AMD EPYC)."]}